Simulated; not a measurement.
{"formula": "C6H4N2O7U", "space_group": "P2_12_12_1", "property": "band gap", "method": {"name": "HSE06, without phonons or spin–orbit coupling, but for the values that name the coupling", "program": "dft", "known_error": ""}, "notes": ["The change that spin–orbit coupling makes to the gap is from HSE06 made self-consistent with it.", "HSE06's band edges weren't searched for again with the coupling, so its gap with that may really be narrower.", "Coordinates of k are in the reciprocal axes of the conventional cell."], "caution": "The crystal's structure or ground state is in some doubt; see the notes after the results.", "structure": {"cell": {"a": 8.826, "b": 9.85, "c": 10.294}, "sites": [["U", "4a", 0.0931, 0.0835, 0.46], ["C", "4a", 0.01, 0.3719, 0.3063], ["C", "4a", 0.0535, 0.4279, 0.4354], ["C", "4a", 0.059, 0.5648, 0.4676], ["C", "4a", 0.1256, 0.3713, 0.6414], ["C", "4a", 0.1296, 0.5085, 0.6742], ["C", "4a", 0.1621, 0.2556, 0.7308], ["O", "4a", 0.0059, 0.2445, 0.2981], ["O", "4a", 0.0177, 0.9521, 0.285], ["O", "4a", 0.0939, 0.566, 0.9783], ["O", "4a", 0.1668, 0.1403, 0.6739], ["O", "4a", 0.1871, 0.8664, 0.5274], ["O", "4a", 0.183, 0.2785, 0.8475], ["O", "4a", 0.2222, 0.8921, 0.8965], ["N", "4a", 0.089, 0.3333, 0.5221], ["N", "4a", 0.0984, 0.6044, 0.587], ["H", "4a", 0.0324, 0.6421, 0.3961], ["H", "4a", 0.1387, 0.7901, 0.5737], ["H", "4a", 0.1582, 0.5396, 0.7722], ["H", "4a", 0.2537, 0.1792, 0.9565]], "relaxed_in": "r²SCAN+rVV10", "starting_structure": "a measured one from the Crystallography Open Database"}, "values": {"band_gap_eV": 4.24, "gap_type": "indirect, but nearly direct", "valence_top_at": "zone-boundary point k = (0, 0.5, 0)", "conduction_bottom_at": "Γ", "least_direct_gap_eV": 4.26, "least_direct_gap_at": "zone-boundary point k = (0, 0.5, 0)", "band_gap_with_spin_orbit_eV": 4.12, "least_direct_gap_with_spin_orbit_eV": 4.15}, "ground_state": {"method": "r²SCAN+rVV10", "program": "dft", "energy_above_hull_meV_per_atom": 167, "band_gap_eV": 2.57, "band_gap_with_spin_orbit_eV": 2.38, "magnetic_order": "none"}, "notes_on_the_results": {"notes": ["A uranyl group also absorbs light from about 2.5 eV (Skrodzki et al., 2018, Sci. Rep. 8, 11629), by an excitation within the group, which a band gap leaves out.", "The remaining notes are on the crystal's structure and ground state.", "An estimate puts this formula's other structure higher. It rests on a stored DFT result in the DFT code's r²SCAN, shifted by a fit to the scale of the DFT code's r²SCAN+rVV10. Only the shift depends on a structure that a learned potential relaxed.", "The ground state's band edges weren't searched for again with spin–orbit coupling, so its gap with that may be too wide."]}, "run_times": {"this_property": ["HSE06 single point with band energies, 2 runs (80 atoms): 4.2 min (4 k-points, bands at 3 k-points) and 9.3 min (8 k-points, bands at 4 k-points) on 32 vCPUs (Intel Xeon).", "HSE06+SOC single point with band energies (80 atoms, 4 k-points, bands at 3 k-points): 43 min on 32 vCPUs (Intel Xeon).", "Together these used 30 vCPU-hours."]}}